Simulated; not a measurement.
{"formula": "Na3PO4", "space_group": "P-42_1c", "property": "effective masses", "method": {"name": "r²SCAN without spin–orbit coupling or phonons, as the bare bands' conductivity masses, averaged over each edge's carriers at 300 K", "program": "The DFT code and BoltzTraP2 26.3.1", "known_error": "We have no test on bands as narrow as its holes', whose masses depend strongly on the functional, and whose real carriers often hop as small polarons, while in our tests the electrons' masses of 12 semiconductors were 8% off HSE06's."}, "notes": ["A carrier's mass is the harmonic mean over directions.", "The distance to the next band is the least at one k-point, among the states within 0.1 eV of the edge.", "A density-of-states mass gives the effective density of states at 300 K, and can lie under the conductivity mass where a band isn't parabolic.", "Coordinates of k are in the reciprocal axes of the conventional cell.", "The remaining notes are on the crystal's structure and ground state.", "The gap in r²SCAN is typically 20 to 30% too narrow, by our tests."], "values": {"electron_mass_mₑ": 0.52, "electron_masses_by_direction_mₑ": {"in the ab plane": 0.52, "along c": 0.53}, "electron_density_of_states_mass_mₑ": 0.52, "effective_density_of_conduction_states_at_300_K_per_cm3": 9.3e+18, "conduction_bottom_at": "Γ", "distance_to_the_next_conduction_band_eV": 1.12, "hole_mass_mₑ": 29, "hole_masses_by_direction_mₑ": {"in the ab plane": 36, "along c": 21}, "hole_density_of_states_mass_mₑ": 24, "effective_density_of_valence_states_at_300_K_per_cm3": 3e+21, "valence_top_at": "near k = (0, 0, 0.4)", "distance_to_the_next_valence_band_eV": 0.0}, "structure": {"cell": {"a": 10.798, "c": 6.703}, "sites": [["Na", "2a", 0, 0, 0], ["Na", "2b", 0, 0, 0.5], ["Na", "4d", 0, 0.5, 0.0525], ["Na", "8e", 0.0352, 0.2569, 0.311], ["Na", "8e", 0.2159, 0.7601, 0.042], ["P", "8e", 0.0148, 0.7358, 0.7714], ["O", "8e", 0.0141, 0.2086, 0.9774], ["O", "8e", 0.0812, 0.8331, 0.6391], ["O", "8e", 0.1038, 0.6241, 0.7981], ["O", "8e", 0.1059, 0.3088, 0.6692]], "relaxed_in": "r²SCAN", "starting_structure": "a calculated one from the Materials Project"}, "ground_state": {"method": "r²SCAN", "program": "dft", "energy_above_hull_meV_per_atom": 0, "magnetic_order": "none"}, "notes_on_the_results": {"notes": ["The valence band comes within 0.02 eV of its top at Γ too."]}, "run_times": {"this_property": ["r²SCAN single point with band energies, 6 runs (64 atoms, 16 k-points): from 12 s (bands at 1 k-point) to 7.4 min (bands at 320 k-points) on 16 vCPUs (AMD EPYC), summing to 15 min.", "BoltzTraP2, band interpolation and Boltzmann transport (64 atoms, 25 bands, 136 irreducible k-points): 4 s on 4 vCPUs (AMD EPYC).", "Together these used 4.1 vCPU-hours."]}}